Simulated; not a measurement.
{"formula": "RbKMgCl4", "space_group": "I4mm", "property": "relaxed structure and formation energy", "method": {"name": "r²SCAN+rVV10", "program": "dft"}, "notes": ["A learned potential took the relaxation's first steps, and DFT finished it. No distortion of lower symmetry was looked for, except any that an order of spins or orbitals brings, so the crystal may be unstable against one.", "The hull is built from a list of measured and predicted phases of these elements, in the same method. Most of those were relaxed by a learned potential and then loosely by DFT, which in a few left the potential's cell as it was.", "A label such as Cl1 counts that element's sites, in the structure's order.", "The formation energy is relative to bcc Rb, bcc K, hcp Mg and Cl₂ molecules.", "Our list of phases has no other structure of this formula, so none was compared.", "The gap of a halide in r²SCAN+rVV10 is typically 25 to 35% too narrow, by our tests."], "values": {"formation_energy_eV_per_atom": -2.293, "energy_above_hull_meV_per_atom": 11, "cohesive_energy_eV_per_atom": 3.55, "band_gap_eV": 5.66, "gap_is_direct": false, "least_direct_gap_eV": 5.9, "density_g_per_cm3": 2.52, "volume_Å3_per_atom": 27.38, "magnetic_order": "none", "dimensions_of_bonding": 3, "is_polar": true, "nearest_neighbours_Å": {"Mg–Cl": 2.46, "K–Cl": 3.15, "Rb–Cl": 3.16}, "neighbours": {"Rb": "9 Cl (1 at 3.16, 4 at 3.37 and 4 at 3.49 Å)", "K": "9 Cl (1 at 3.15, 4 at 3.31 and 4 at 3.49 Å)", "Mg": "6 Cl (4 at 2.46, 1 at 2.49 and 1 at 2.52 Å) [MgCl₆ octahedron]", "Cl1": "1 Mg at 2.52 Å, 1 K at 3.15 Å and 4 Rb at 3.49 Å", "Cl2": "1 Mg at 2.49 Å, 1 Rb at 3.16 Å and 4 K at 3.49 Å", "Cl3": "2 Mg at 2.46 Å (178° apart), 2 K at 3.31 Å and 2 Rb at 3.37 Å"}, "lowest_mixture_of_other_formulas": [{"formula": "Rb3Mg2Cl7", "space_group": "I4/mmm", "share_of_atoms": 0.429, "formation_energy_eV_per_atom": -2.31, "structure_is_from": "Alexandria"}, {"formula": "K4MgCl6", "space_group": "R-3c", "share_of_atoms": 0.393, "formation_energy_eV_per_atom": -2.296, "structure_is_from": "Alexandria"}, {"formula": "RbMgCl3", "space_group": "P6_3/mmc", "share_of_atoms": 0.179, "formation_energy_eV_per_atom": -2.307, "structure_is_from": "the Materials Project"}], "energy_above_that_mixture_meV_per_atom": 11}, "structure": {"cell": {"a": 4.922, "c": 15.826}, "sites": [["Rb", "2a", 0, 0, 0], ["K", "2a", 0, 0, 0.2849], ["Mg", "2a", 0, 0, 0.643], ["Cl", "2a", 0, 0, 0.484], ["Cl", "2a", 0, 0, 0.8006], ["Cl", "4b", 0, 0.5, 0.1453]], "relaxed_in": "r²SCAN+rVV10", "before_relaxation": {"source": "a calculated one from the Alexandria database", "space_group": "I4mm", "cell": {"a": 5.041, "c": 16.064}, "sites": [["Rb", "2a", 0, 0, 0], ["K", "2a", 0, 0, 0.2845], ["Mg", "2a", 0, 0, 0.6435], ["Cl", "2a", 0, 0, 0.4862], ["Cl", "2a", 0, 0, 0.7991], ["Cl", "4b", 0, 0.5, 0.1453]]}}, "notes_on_the_results": {"notes": ["Through its 6 Cl, Mg shares corners with 4 Mg (Mg–Cl–Mg 178°). That count leaves out Rb and K.", "No moments survive from a start with parallel spins.", "The band gap is indirect, from the zone-boundary point k = (0.5, 0.5, 0) to Γ. The least direct gap lies at Γ. Here k is in the reciprocal axes of the conventional cell."], "on_the_method": {"known_error": "On compounds with a large volume per atom in our tests, it missed measured formation enthalpies by 0.06 eV per atom and volumes by 1.7% on average. Its competing phases and elements may have used any of our builds. Put on one zero, their energies agreed within 0.13 meV per atom in nine of ten, but about one magnetic run in fifty ended in another state."}}, "run_times": {"relaxation_and_ground_state": ["The learned potential PET-MAD, first guess at the structure, which DFT may not use (7 atoms): 12 s on 4 vCPUs (Intel Xeon).", "r²SCAN+rVV10 single point, 2 runs (7 atoms): 7 s (243 k-points) and 11 s (75 k-points, spin-polarised) on 4 vCPUs (Intel Xeon).", "r²SCAN+rVV10 relaxation (7 atoms, 75 k-points, 5 steps): 14 s on 4 vCPUs (Intel Xeon).", "r²SCAN+rVV10 single point with band energies, 2 runs (7 atoms, 75 k-points): 7 s (bands at 7 k-points) and 11 s (bands at 39 k-points) on 4 vCPUs (Intel Xeon).", "Together these used 4.1 vCPU-minutes."]}}